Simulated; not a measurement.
{"formula": "SrBiAs", "space_group": "Cmcm", "property": "electric field gradients and quadrupole couplings", "method": {"name": "r²SCAN+rVV10", "program": "dft", "known_error": "In our tests on 74 crystals, 83 quadrupole couplings of various elements lay typically 10% from the measured ones, and within 25% four times in five, though small ones can be far off."}, "notes": ["The gradients are for atoms at rest. Vzz is the tensor's principal value of largest size. A coupling is the size of eQVzz/h, for the isotope's tabulated quadrupole moment Q (Stone, IAEA, INDC(NDS)-0833, 2021, and for Bi arXiv:2503.19488). The gradients are calculated with harder PAW data than usual, which can change the gradients at elements other than Bi by about a tenth.", "Spin–orbit coupling is left out, which can move the gradients at and beside Bi. In our tests it moved some heavy elements' by next to nothing, and Bi's in Bi₂Se₃ by over half."], "caution": "Some of these results are doubtful; see the notes after them.", "structure": {"cell": {"a": 4.531, "b": 18.227, "c": 4.362}, "sites": [["Sr", "4c", 0, 0.0955, 0.25], ["Bi", "4c", 0, 0.7448, 0.25], ["As", "4c", 0, 0.4626, 0.25]], "relaxed_in": "r²SCAN+rVV10", "starting_structure": "a calculated one from the Alexandria database"}, "values": {"sites": {"Sr": {"Vzz_1e21_V_per_m2": -0.68, "asymmetry": 0.88, "isotope": "87Sr", "quadrupole_coupling_size_MHz": 4.99, "highest_NQR_line_MHz": 0.777}, "Bi": {"Vzz_1e21_V_per_m2": -87.5, "asymmetry": 0.03, "Vzz_axis": "along b", "isotope": "209Bi", "quadrupole_coupling_size_MHz": 893, "highest_NQR_line_MHz": 149}, "As": {"Vzz_1e21_V_per_m2": 25.1, "asymmetry": 0.65, "isotope": "75As", "quadrupole_coupling_size_MHz": 188, "highest_NQR_line_MHz": 101}}}, "ground_state": {"method": "r²SCAN+rVV10", "program": "dft", "energy_above_hull_meV_per_atom": 43, "magnetic_order": "none"}, "notes_on_the_results": {"notes": ["By Löwdin's projections, Bi's p orbital along the axis of Vzz holds 1.40 electrons, and the two across it 0.96 each on average. These counts move charge from anions to cations, so they compare only between sites with like neighbours, and to about 0.03 electron. In our tests such counts followed large changes of a gradient, but not always those of about 10%.", "At Sr and As, a coarser mesh of k-points may change the gradient by up to a quarter, or by 0.04 × 10²¹ V/m² where it is small.", "Where the asymmetry is near 1, Vzz's sign and axis say little.", "The remaining notes are on the crystal's structure and ground state.", "Another structure of this formula, one from Alexandria in space group Cmcm, which starts out like the crystal and relaxes to a lower minimum, lies 5 meV per atom below the crystal."]}, "run_times": {"this_property": ["r²SCAN+rVV10 single point with electric field gradients, 2 runs (6 atoms, 800 eV cutoff): 30 s (1,024 k-points) and 47 s (2,160 k-points) on 16 vCPUs (AMD EPYC).", "r²SCAN+rVV10 single point (6 atoms, 512 k-points): 32 s on 4 vCPUs (AMD EPYC).", "Together these used 23 vCPU-minutes."]}}